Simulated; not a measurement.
{"formula": "Nb2NiSe2S4", "space_group": "C2/m", "property": "optical response and colour of a metal", "method": {"name": "r²SCAN+rVV10", "program": "dft", "known_error": "In our tests on 21 metals, its reflectance near 633 nm missed the measured one by 4 percentage points in the median, but by 19 to 28 in copper, TiN and AuAl₂, and in an earlier test by 38 in VN."}, "notes": ["The spectrum is that of independent particles, without local fields or spin–orbit coupling. The free electrons' damping isn't calculated, but taken as 0.1 eV. The transitions between bands are smeared by 0.1 eV, and their lifetimes, which would smooth peaks and dips, are left out.", "A reflectance is a flat surface's at normal incidence, and the colour is that of its mirror reflection in daylight. They and ε are means over polarisations. The film is free-standing and has that mean ε, and the sunlight is AM1.5G. The sphere is far smaller than the wavelength, and a value for a range is a mean over photon energy. The dip is the lowest clear local minimum from 390 to 750 nm, and its place is only rough.", "The lowest plasmon is taken as the first energy at which ε₁ rises through zero with an ε₂ under 2, or under 5 if that zero is sharp. The strongest peak of energy loss can lie far higher. Over 8 eV ε₁ often grazes zero, so the plasmon can be many eV wide, and another zero could have counted. Its energy hasn't been tested against measurement."], "caution": "Some of these results are doubtful; see the notes after them.", "structure": {"cell": {"a": 12.154, "b": 3.301, "c": 9.996, "beta": 117.13}, "sites": [["Ni", "2a", 0, 0, 0], ["Nb", "4i", 0.3268, 0, 0.7221], ["Se", "4i", 0.3461, 0, 0.4598], ["S", "4i", 0.0048, 0, 0.2227], ["S", "4i", 0.2021, 0, 0.1134]], "relaxed_in": "r²SCAN+rVV10", "starting_structure": "a calculated one from the Open Quantum Materials Database"}, "values": {"unscreened_plasma_energy_of_free_electrons_eV": 2.27, "least_unscreened_plasma_energy_over_polarisations_eV": 0.32, "polarisation_of_plasmon_and_onset": "in the direction in which the crystal conducts best", "lowest_plasmon_eV": 21.18, "interband_onset_eV": null, "reflectance_percent": {"450 nm": 35, "550 nm": 34, "633 nm": 36, "650 nm": 36}, "permittivity_at_633_nm": {"ε1": 10, "ε2": 9.5}, "dip_in_reflectance": {"wavelength_nm": 410, "reflectance_percent": 32}, "interband_ε2": {"0.5 eV": 7.6, "0.75 eV": 7.4, "1 eV": 4.6, "1.25 eV": 6.7, "1.5 eV": 6.2, "2 eV": 9.5, "3 eV": 7.8, "5 eV": 9.6}, "colour_CIELAB": {"L*": 66, "a*": 0, "b*": 0, "C*": 0}, "sunlight_absorbed_by_an_opaque_piece_percent": 63, "daylight_through_a_10_nm_film_percent": 41, "width_of_hyperbolic_range_eV": 0.55, "absorption_of_a_small_sphere_in_water_um2_per_um3": {"400 to 700 nm": 10, "700 to 1350 nm": 5.2}, "mean_interband_ε2_from_800_to_2500_nm": 6.4}, "ground_state": {"method": "r²SCAN+rVV10", "program": "dft", "energy_above_hull_meV_per_atom": 35, "magnetic_order": "none"}, "notes_on_the_results": {"notes": ["The free electrons' plasma energy is 2.27 eV (3.8 along b, 1.0 nearly perpendicular to the ab plane and 0.3 at 5° from a). The plasmon is given for light polarised in the direction in which the crystal conducts best. That polarisation's ε₁ first rises through zero at 1.13 eV, but with an ε₂ of 5.9 that is too damped to count as a plasmon. The lowest zero that is sharp, or has little loss, is the plasmon at 21.18 eV.", "Up to 8 eV, the mean ε₂ of the transitions between bands has local peaks of 7.5 at 0.6 eV, 9.8 at 2.6 eV and 12 at 4.3 eV. For light polarised in the direction in which the crystal conducts best, the ε₂ of the transitions between bands is already over 1 at 0.3 eV, the lowest energy that is looked at, so no onset is given. A clear window, in which it stays under 1 just above the plasmon, is looked for only where the plasmon lies under 5 eV.", "At 633 nm, by axis, ε is 7.1 + 7.7i along b, 10 + 5.1i at 22° from a and 13 + 16i at 49° from c. Depending on the polarisation, the reflectance runs from 31 to 45%, a contrast of 14 points.", "Between 0.5 and 5 eV, a small sphere of it in water absorbs with its most prominent peak at 1.08 eV, where its cross-section for each volume is 6.5 μm² per μm³ and ε is −1.7 + 6.2i for the polarisation that absorbs most. By 5 eV that cross-section has risen further, to 41. The sphere's plasmon needs ε₁ near −3.5 and a small ε₂.", "From 0.3 eV, the lowest energy that is looked at, to 0.85 eV the crystal is hyperbolic: ε₁ is negative for one polarisation and positive for another, and in both larger in size than ε₂. The loss matters least at 0.30 eV, where ε is −113 + 52i along b and 9.4 + 1.8i at 23° from c. Its upper end is set by the negative ε₁, and just beyond it ε is −9.7 + 9.9i along b.", "Local fields would change ε most for light polarised perpendicular to its layers. Its free electrons move almost only along one direction. Such a metal often opens a gap by a Peierls distortion, which needs a larger cell or less symmetry than the relaxation allows."]}, "run_times": {"this_property": ["r²SCAN+rVV10 single point with independent-particle optics (9 atoms, 400 k-points, 118 bands, k·p interpolation between the k-points): 35 s on 16 vCPUs (AMD EPYC)."]}}